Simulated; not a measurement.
{"formula": "AlTa3(PO4)6", "space_group": "R3", "property": "Seebeck coefficient against doping and temperature", "of": {"carriers": "holes"}, "method": {"name": "Boltzmann equation at a constant relaxation time, on r²SCAN's bands with spin–orbit coupling", "program": "The DFT code and BoltzTraP2 26.3.1", "known_error": "In our only tests with gaps over 1 eV in r²SCAN, on three oxides and TiCoSb, whose gaps reach 2.2 eV, it fell short of all 14 measured coefficients, typically by a third."}, "notes": ["BoltzTraP2 interpolated the bands from 21 k-points that symmetry leaves distinct, and misses further points near the edges by about 5 meV.", "Each mass is that of one parabolic band with as many holes and the same conductivity or Seebeck coefficient.", "The values without an axis are for grains of all orientations side by side.", "While one sign of carrier conducts, the coefficient depends on how the relaxation time changes with energy, and not on its length. The second set of values has scattering in proportion to the density of states, which in doped crystals missed measurements by more, nearly always falling short, and sometimes had the wrong sign.", "Doping only moves the Fermi level in the static crystal's bands, which is crude at 10²¹ per cm³. Phonon drag and polarons are left out, and whether the crystal can be so doped or so heated isn't calculated.", "The remaining notes are on the crystal's structure and ground state.", "In a wide-gap oxide of Ti, V, Nb, Ta, Mo or W, the gap in r²SCAN is typically 0 to 15% below the measured edge of absorption, by our tests."], "caution": "Some of these results are doubtful; see the notes after them.", "structure": {"cell": {"a": 8.584, "c": 22.076}, "sites": [["Al", "3a", 0, 0, 0.0004], ["Ta", "3a", 0, 0, 0.2169], ["Ta", "3a", 0, 0, 0.4994], ["Ta", "3a", 0, 0, 0.7151], ["P", "9b", 0.0045, 0.7272, 0.1042], ["P", "9b", 0.0144, 0.296, 0.6083], ["O", "9b", 0.0183, 0.1975, 0.265], ["O", "9b", 0.0324, 0.2005, 0.5517], ["O", "9b", 0.0357, 0.8303, 0.7633], ["O", "9b", 0.0415, 0.844, 0.0501], ["O", "9b", 0.1641, 0.6927, 0.8294], ["O", "9b", 0.1668, 0.4674, 0.329], ["O", "9b", 0.1645, 0.6966, 0.1156], ["O", "9b", 0.1799, 0.4722, 0.6177]], "relaxed_in": "r²SCAN", "starting_structure": "a guess, made by putting other elements into another crystal's structure, and relaxing or resizing it with learned potentials"}, "values": {"net_doping_per_cm3": [1e+18, 1e+19, 1e+20, 1e+21], "seebeck_coefficient_microvolt_per_K": {"300 K": [712, 514, 320, 147], "600 K": [790, 591, 393, 197], "900 K": [815, 617, 418, 219]}, "seebeck_coefficient_with_scattering_by_density_of_states_microvolt_per_K": {"300 K": [612, 414, 221, 65], "600 K": [730, 531, 334, 148], "900 K": [780, 581, 384, 189]}, "seebeck_coefficient_by_axis_microvolt_per_K": {"a": {"300 K": [696, 498, 303, 127], "600 K": [774, 575, 377, 181], "900 K": [804, 606, 407, 208]}, "c": {"300 K": [794, 596, 401, 216], "600 K": [832, 634, 435, 233], "900 K": [840, 641, 442, 240]}}, "conductivity_over_relaxation_time_1e18_per_ohm_m_s": {"300 K": [0.0032, 0.032, 0.3, 2.3], "600 K": [0.0017, 0.017, 0.17, 1.5], "900 K": [0.0012, 0.012, 0.12, 1.1]}, "conductivity_over_relaxation_time_by_axis_1e18_per_ohm_m_s": {"a": {"300 K": [0.004, 0.04, 0.38, 2.7], "600 K": [0.0019, 0.019, 0.19, 1.6], "900 K": [0.0013, 0.013, 0.12, 1.1]}, "c": {"300 K": [0.0015, 0.015, 0.15, 1.5], "600 K": [0.0014, 0.014, 0.14, 1.4], "900 K": [0.0012, 0.012, 0.11, 1.1]}}, "fermi_level_below_the_valence_band_top_eV": {"300 K": [-0.15, -0.09, -0.03, 0.04], "600 K": [-0.38, -0.26, -0.14, -0.01], "900 K": [-0.62, -0.44, -0.26, -0.07]}, "conductivity_mass_in_electron_masses": {"300 K": [8.9, 8.9, 9.3, 12], "600 K": [16, 16, 17, 18], "900 K": [23, 23, 23, 25]}, "seebeck_mass_in_electron_masses": {"300 K": [5.4, 5.4, 5.5, 5.9], "600 K": [5.0, 4.9, 4.9, 4.7], "900 K": [4.0, 4.0, 4.0, 3.8]}, "highest_power_factor_over_relaxation_time_1e10_W_per_m_K2_s": {"300 K": 5.1, "600 K": 5.9, "900 K": 5.3}, "doping_at_that_power_factor_per_cm3": {"300 K": 7e+20, "600 K": 1e+21, "900 K": 1e+21}, "seebeck_coefficient_at_that_power_factor_microvolt_per_K": {"300 K": 170, "600 K": 197, "900 K": 219}, "gap_of_these_bands_eV": 4.11}, "ground_state": {"method": "r²SCAN", "program": "dft", "energy_above_hull_meV_per_atom": 0, "magnetic_order": "none"}, "notes_on_the_results": {"notes": ["The holes are so heavy that they may hop rather than move in bands, which the calculation assumes.", "The bands have a gap of 4.11 eV, against a gap of 4.20 eV without spin–orbit coupling.", "Within 0.3 eV of their top, the valence bands have maxima at Γ (one valley), at Γ (one valley, 0.06 eV lower) and at Γ (one valley, 0.08 eV lower).", "The highest power factor is sought among the dopings of 10¹⁷ to 10²¹ per cm³ that give the coefficient the carriers' own sign, and leave the Fermi level within 0.5 eV of the gap. At 600 and 900 K it is still rising at one of those limits."]}, "run_times": {"this_property": ["r²SCAN+SOC single point with band energies, 2 runs (34 atoms, 25 k-points): 21 s (bands at 18 k-points) and 30 s (bands at 31 k-points) on 16 vCPUs (AMD EPYC).", "BoltzTraP2, band interpolation and Boltzmann transport (34 atoms, 46 bands, 21 irreducible k-points): 7 s on 4 vCPUs (AMD EPYC).", "BoltzTraP2, band interpolation and search for valleys (34 atoms, 46 bands, 21 irreducible k-points): 2 s on 4 vCPUs (AMD EPYC).", "Together these used 14 vCPU-minutes."]}}